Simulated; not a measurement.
{"formula": "MgAl2SiN4", "space_group": "I-42m", "property": "Seebeck coefficient against doping and temperature", "of": {"carriers": "holes"}, "method": {"name": "Boltzmann equation at a constant relaxation time, on r²SCAN's bands with spin–orbit coupling", "program": "The DFT code and BoltzTraP2 26.3.1", "known_error": "In our only tests with gaps over 1 eV in r²SCAN, on three oxides and TiCoSb, whose gaps reach 2.2 eV, it fell short of all 14 measured coefficients, typically by a third."}, "notes": ["BoltzTraP2 interpolated the bands from 211 k-points that symmetry leaves distinct, and misses further points near the edges by about 1 meV.", "Each mass is that of one parabolic band with as many holes and the same conductivity or Seebeck coefficient.", "The values without an axis are for grains of all orientations side by side.", "While one sign of carrier conducts, the coefficient depends on how the relaxation time changes with energy, and not on its length. The second set of values has scattering in proportion to the density of states, which in doped crystals missed measurements by more, nearly always falling short, and sometimes had the wrong sign.", "Doping only moves the Fermi level in the static crystal's bands, which is crude at 10²¹ per cm³. Phonon drag and polarons are left out, and whether the crystal can be so doped or so heated isn't calculated.", "The remaining notes are on the crystal's structure and ground state.", "The gap in r²SCAN is typically 20 to 30% too narrow, by our tests."], "caution": "Some of these results are doubtful; see the notes after them.", "structure": {"cell": {"a": 4.466, "c": 8.417}, "sites": [["Mg", "2a", 0, 0, 0], ["Al", "4d", 0, 0.5, 0.25], ["Si", "2b", 0, 0, 0.5], ["N", "8i", 0.2211, 0.2211, 0.3737]], "relaxed_in": "r²SCAN", "starting_structure": "a calculated one from the Alexandria database"}, "values": {"net_doping_per_cm3": [1e+18, 1e+19, 1e+20, 1e+21], "seebeck_coefficient_microvolt_per_K": {"300 K": [768, 570, 373, 182], "600 K": [835, 637, 439, 242], "900 K": [874, 676, 477, 280]}, "seebeck_coefficient_with_scattering_by_density_of_states_microvolt_per_K": {"300 K": [710, 512, 317, 141], "600 K": [801, 603, 405, 212], "900 K": [856, 658, 460, 265]}, "seebeck_coefficient_by_axis_microvolt_per_K": {"a": {"300 K": [770, 572, 375, 184], "600 K": [844, 646, 448, 252], "900 K": [886, 688, 490, 293]}, "c": {"300 K": [766, 568, 370, 179], "600 K": [822, 624, 425, 227], "900 K": [853, 655, 456, 257]}}, "conductivity_over_relaxation_time_1e18_per_ohm_m_s": {"300 K": [0.011, 0.11, 1.1, 10], "600 K": [0.0085, 0.085, 0.84, 8.1], "900 K": [0.0068, 0.068, 0.68, 6.6]}, "conductivity_over_relaxation_time_by_axis_1e18_per_ohm_m_s": {"a": {"300 K": [0.0096, 0.095, 0.95, 9.0], "600 K": [0.0076, 0.076, 0.75, 7.3], "900 K": [0.0064, 0.064, 0.64, 6.2]}, "c": {"300 K": [0.014, 0.14, 1.4, 13], "600 K": [0.01, 0.1, 1.0, 9.6], "900 K": [0.0076, 0.076, 0.76, 7.2]}}, "fermi_level_below_the_valence_band_top_eV": {"300 K": [-0.17, -0.11, -0.05, 0.02], "600 K": [-0.39, -0.27, -0.15, -0.03], "900 K": [-0.64, -0.46, -0.28, -0.1]}, "conductivity_mass_in_electron_masses": {"300 K": [2.5, 2.5, 2.6, 2.7], "600 K": [3.3, 3.3, 3.3, 3.5], "900 K": [4.1, 4.1, 4.1, 4.3]}, "seebeck_mass_in_electron_masses": {"300 K": [8.4, 8.4, 8.4, 8.2], "600 K": [7.1, 7.1, 7.0, 6.8], "900 K": [6.3, 6.3, 6.3, 6.2]}, "highest_power_factor_over_relaxation_time_1e10_W_per_m_K2_s": {"300 K": 35, "600 K": 47, "900 K": 51}, "doping_at_that_power_factor_per_cm3": {"300 K": 1e+21, "600 K": 1e+21, "900 K": 1e+21}, "seebeck_coefficient_at_that_power_factor_microvolt_per_K": {"300 K": 182, "600 K": 242, "900 K": 280}, "gap_of_these_bands_eV": 3.81}, "ground_state": {"method": "r²SCAN", "program": "dft", "energy_above_hull_meV_per_atom": 43, "magnetic_order": "none"}, "notes_on_the_results": {"notes": ["The bands have a gap of 3.81 eV, against a gap of 3.81 eV without spin–orbit coupling.", "Within 0.3 eV of their top, the valence bands have maxima at the zone-boundary point k = (0.5, 0.5, 0) (2 valleys), at a point near k = (0.59, 0.01, 0) (4 valleys), at Γ (one valley, 0.23 eV lower) and at a point near k = (0.3, 0.3, 0.62) (8 valleys, 0.25 eV lower). Here k is in the reciprocal axes of the conventional cell. Valleys with a barrier of under 15 meV between them count as one.", "The highest power factor is sought among the dopings of 10¹⁷ to 10²¹ per cm³ that give the coefficient the carriers' own sign, and leave the Fermi level within 0.5 eV of the gap. At 300, 600 and 900 K it is still rising at one of those limits."]}, "run_times": {"this_property": ["r²SCAN+SOC single point with band energies, 2 runs (8 atoms, 5×5×5 k-mesh): 6 s (bands at 50 k-points) and 12 s (bands at 182 k-points) on 16 vCPUs (AMD EPYC).", "r²SCAN+SOC single point with band energies (8 atoms, 5×5×5 k-mesh, bands at 19 k-points): 9 s on 4 vCPUs (AMD EPYC).", "BoltzTraP2, band interpolation and Boltzmann transport (8 atoms, 12 bands, 211 irreducible k-points): 11 s on 4 vCPUs (AMD EPYC).", "BoltzTraP2, band interpolation and search for valleys (8 atoms, 12 bands, 211 irreducible k-points): 5 s on 4 vCPUs (AMD EPYC).", "Together these used 6.5 vCPU-minutes."]}}